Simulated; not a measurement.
{"series": "the Si vacancy in a stack of SiO₂ on relaxed Si₀.₂₅Ge₀.₇₅(001), by its depth at interface 1, relaxed Si₀.₂₅Ge₀.₇₅(001) under SiO₂", "what_changes": "its depth, and with it the local bonds and strain, and the potential of any built-in field, which in a glass is an accident of this small cell", "about": "These values are gathered from the members' own records, and the series may have further members that aren't given here. A pair of members is compared in the methods that have both. The methods disagree on it if two put it in opposite orders, each by more than any stated margin, and it's otherwise too close to tell if one is within that margin. Signs are counted likewise. A percentage is null where the mean size is within the margin. Agreement between methods doesn't show that they're right.", "quantities": [{"quantity": "the level +1/0, in eV over the valence edge of Si₀.₂₅Ge₀.₇₅", "methods_and_checks": ["Plane-wave PAW DFT, with waves that fade out about a cutoff of 510 eV and end at 561, the one k-point (¼, ¼, ¼) and 0.01 eV of Gaussian smearing. The meta-GGA r²SCAN and the screened hybrid HSE06 each relaxed all the atoms, at a fixed lattice. Each cell is a periodic stack of 200 to 350 atoms or so, and a charge's images are corrected for in a model of layered dielectrics. Each charge has the lowest form that a search found near that site with the charge kept at the defect. Where a level lies outside the stack's gap, one of its charges is only metastable, and may lie several eV over a form that gives its carrier to the bands. A layer's band edges are calculated apart, in the same functional on a k-mesh, and lined up by the potential at its inner atoms. They are the bulk material's, and lack a thin layer's confinement, though a monolayer's are those of the lone sheet. A crystal's have r²SCAN's shift from spin–orbit coupling, which nothing else has, and a glass's lie in the tails of its bands. Against 10 measured levels of dangling bonds at Si and SiC under SiO₂, HSE06 was 0.58 eV off on average (28% of the gap). That failed our check, as it did no better between like cases than predicting no change. On Si its +1/0 levels were on average 0.31 eV too low (28%), and its 0/−1 levels 0.13 eV too high (12%). On SiC those of a C adatom over a second-layer C, which may not be the measured centre, were 2.01 eV too high (62%). Against 46 measured levels of main-group defects in bulk crystals, placed in the middle of such stacks' channels, HSE06 gave a value for 43, and was 0.13 eV off on average (7% of the gap). That missed our marks, but beat predicting no change between like cases. Against 24 measured levels of transition metals placed likewise, HSE06 was 0.18 eV off on average (13% of the gap). That passed our check. Against 9 measured levels in insulators, which are less surely assigned, HSE06 gave a value for 7, and was 0.54 eV off on average (8% of the insulator's calculated gap), mostly too low. That missed our marks, but beat predicting no change between like cases. Against 36 measured valence offsets at insulators, HSE06 was 0.73 eV off on average (36% of their size), mostly too low. That missed our marks, but beat predicting no change between like cases. HSE06's isotropic hyperfine couplings were a median of 22% from 9 measured ones. That missed our marks, but beat predicting no change between like cases. On SiO₂ on relaxed Si₀.₂₅Ge₀.₇₅(001): The alloy's order has two planes of pure Ge and two of half Ge in turn, which a trend with depth will follow."], "members": [{"member": "8.0 Å into the Si₀.₂₅Ge₀.₇₅ from interface 1, relaxed Si₀.₂₅Ge₀.₇₅(001) under SiO₂ (at Si62, which was bonded to three Ge and one Si)", "note": "In r²SCAN charge −2 lies 0.30 eV lower, by its relaxation alone, once the defect has moved to a site nearby, which isn't counted here. In r²SCAN charge −3 lies 0.16 eV lower, by its relaxation alone, once the defect has moved to a site nearby, which isn't counted here. A cell of twice the area moves HSE06's energy of charge +1 by +0.19 eV and −2 by +0.17 eV, so the values aren't converged to better than that.", "HSE06": -0.13, "HISS": 0.18, "TASK": -0.21, "r²SCAN": -0.26}, {"member": "6.6 Å into the Si₀.₂₅Ge₀.₇₅ from interface 1, relaxed Si₀.₂₅Ge₀.₇₅(001) under SiO₂ (at Si66, which was bonded to three Ge and one Si)", "note": "In HSE06's charge −4 every held start rebonded, so that the defect left the site at which it was made, or spread into the glass. A level to a charge that stayed includes that rearrangement, which needn't be undone when the carrier returns. In r²SCAN charge +2 lies 0.11 eV lower, by its relaxation alone, once the defect has moved to a site nearby, which isn't counted here. In r²SCAN charge −3 lies 0.23 eV lower, by its relaxation alone, once the defect has moved to a site nearby, which isn't counted here. A cell of twice the area moves HSE06's energy of charge −2 by +0.16 eV and −3 by +0.15 eV, so the values aren't converged to better than that.", "HSE06": -0.19, "HISS": 0.11, "TASK": -0.36, "r²SCAN": -0.32}, {"member": "1.0 Å into the Si₀.₂₅Ge₀.₇₅ from interface 1, relaxed Si₀.₂₅Ge₀.₇₅(001) under SiO₂ (at Si98, which was bonded to two Si, one Ge and one O)", "note": "In HSE06's charge −3 every held start rebonded, so that the defect left the site at which it was made, or spread into the glass. A level to a charge that stayed includes that rearrangement, which needn't be undone when the carrier returns. In r²SCAN charge 0 lies 0.75 eV lower, by its relaxation alone, once the defect has moved to a site nearby, which isn't counted here. In HSE06 these atoms have left their sites in the clean stack, by up to 2.1 Å: in charge +2, O183; in charge +1 and 0, Si128; in charge −1 and −2, O179. The energies and levels of such a charge include that rearrangement. In charge −2 the atoms ended in different forms in HSE06 and r²SCAN, so part of their difference is one of structure. In HSE06's charge +1 and 0 the defect's rebonding has left Si101 short of a bond, about 4 Å away and 1.2 Å into the Si₀.₂₅Ge₀.₇₅ from interface 1, relaxed Si₀.₂₅Ge₀.₇₅(001) under SiO₂. In HSE06's charge −3 the defect's rebonding has left Ge76 short of a bond, about 4 Å away and 5.0 Å into the Si₀.₂₅Ge₀.₇₅ from interface 1, relaxed Si₀.₂₅Ge₀.₇₅(001) under SiO₂. In HSE06's charge −3 the defect's rebonding has left Ge79 short of a bond, about 6 Å away and 5.0 Å into the Si₀.₂₅Ge₀.₇₅ from interface 1, relaxed Si₀.₂₅Ge₀.₇₅(001) under SiO₂. A carrier on such an atom counts as staying at the defect, but the place given doesn't follow it there. A cell of twice the area moves HSE06's energy of charge +2 by -0.17 eV and −3 by +0.15 eV, so the values aren't converged to better than that.", "HSE06": -0.38, "HISS": -0.15, "TASK": -0.55, "r²SCAN": -0.54}], "agreement": {"margin": 0.05, "HISS against HSE06": {"on_each_member's_sign": {"agree": 1, "disagree": 2}, "on_each_pair's_order": {"agree": 3, "disagree": 0}, "mean_difference": 0.28, "mean_absolute_difference_as_percent_of_the_mean_size": 120.0, "mean_absolute_difference_in_changes_between_members_as_percent_of_their_mean_size": 32.0}, "TASK against HSE06": {"on_each_member's_sign": {"agree": 3, "disagree": 0}, "on_each_pair's_order": {"agree": 3, "disagree": 0}, "mean_difference": -0.14, "mean_absolute_difference_as_percent_of_the_mean_size": 60.0, "mean_absolute_difference_in_changes_between_members_as_percent_of_their_mean_size": 36.0}, "r²SCAN against HSE06": {"on_each_member's_sign": {"agree": 3, "disagree": 0}, "on_each_pair's_order": {"agree": 3, "disagree": 0}, "mean_difference": -0.14, "mean_absolute_difference_as_percent_of_the_mean_size": 60.0, "mean_absolute_difference_in_changes_between_members_as_percent_of_their_mean_size": 12.0}}}, {"quantity": "the level 0/−1, in eV over the valence edge of Si₀.₂₅Ge₀.₇₅", "methods_and_checks": ["Plane-wave PAW DFT, with waves that fade out about a cutoff of 510 eV and end at 561, the one k-point (¼, ¼, ¼) and 0.01 eV of Gaussian smearing. The meta-GGA r²SCAN and the screened hybrid HSE06 each relaxed all the atoms, at a fixed lattice. Each cell is a periodic stack of 200 to 350 atoms or so, and a charge's images are corrected for in a model of layered dielectrics. Each charge has the lowest form that a search found near that site with the charge kept at the defect. Where a level lies outside the stack's gap, one of its charges is only metastable, and may lie several eV over a form that gives its carrier to the bands. A layer's band edges are calculated apart, in the same functional on a k-mesh, and lined up by the potential at its inner atoms. They are the bulk material's, and lack a thin layer's confinement, though a monolayer's are those of the lone sheet. A crystal's have r²SCAN's shift from spin–orbit coupling, which nothing else has, and a glass's lie in the tails of its bands. Against 10 measured levels of dangling bonds at Si and SiC under SiO₂, HSE06 was 0.58 eV off on average (28% of the gap). That failed our check, as it did no better between like cases than predicting no change. On Si its +1/0 levels were on average 0.31 eV too low (28%), and its 0/−1 levels 0.13 eV too high (12%). On SiC those of a C adatom over a second-layer C, which may not be the measured centre, were 2.01 eV too high (62%). Against 46 measured levels of main-group defects in bulk crystals, placed in the middle of such stacks' channels, HSE06 gave a value for 43, and was 0.13 eV off on average (7% of the gap). That missed our marks, but beat predicting no change between like cases. Against 24 measured levels of transition metals placed likewise, HSE06 was 0.18 eV off on average (13% of the gap). That passed our check. Against 9 measured levels in insulators, which are less surely assigned, HSE06 gave a value for 7, and was 0.54 eV off on average (8% of the insulator's calculated gap), mostly too low. That missed our marks, but beat predicting no change between like cases. Against 36 measured valence offsets at insulators, HSE06 was 0.73 eV off on average (36% of their size), mostly too low. That missed our marks, but beat predicting no change between like cases. HSE06's isotropic hyperfine couplings were a median of 22% from 9 measured ones. That missed our marks, but beat predicting no change between like cases. On SiO₂ on relaxed Si₀.₂₅Ge₀.₇₅(001): The alloy's order has two planes of pure Ge and two of half Ge in turn, which a trend with depth will follow."], "members": [{"member": "8.0 Å into the Si₀.₂₅Ge₀.₇₅ from interface 1, relaxed Si₀.₂₅Ge₀.₇₅(001) under SiO₂ (at Si62, which was bonded to three Ge and one Si)", "note": "In r²SCAN charge −2 lies 0.30 eV lower, by its relaxation alone, once the defect has moved to a site nearby, which isn't counted here. In r²SCAN charge −3 lies 0.16 eV lower, by its relaxation alone, once the defect has moved to a site nearby, which isn't counted here. A cell of twice the area moves HSE06's energy of charge +1 by +0.19 eV and −2 by +0.17 eV, so the values aren't converged to better than that.", "HSE06": 0.15, "HISS": 0.29, "TASK": 0.03, "r²SCAN": 0.0}, {"member": "6.6 Å into the Si₀.₂₅Ge₀.₇₅ from interface 1, relaxed Si₀.₂₅Ge₀.₇₅(001) under SiO₂ (at Si66, which was bonded to three Ge and one Si)", "note": "In HSE06's charge −4 every held start rebonded, so that the defect left the site at which it was made, or spread into the glass. A level to a charge that stayed includes that rearrangement, which needn't be undone when the carrier returns. In r²SCAN charge +2 lies 0.11 eV lower, by its relaxation alone, once the defect has moved to a site nearby, which isn't counted here. In r²SCAN charge −3 lies 0.23 eV lower, by its relaxation alone, once the defect has moved to a site nearby, which isn't counted here. A cell of twice the area moves HSE06's energy of charge −2 by +0.16 eV and −3 by +0.15 eV, so the values aren't converged to better than that.", "HSE06": 0.17, "HISS": 0.32, "TASK": 0.1, "r²SCAN": -0.03}, {"member": "2.4 Å into the Si₀.₂₅Ge₀.₇₅ from interface 1, relaxed Si₀.₂₅Ge₀.₇₅(001) under SiO₂ (at Si96, which was bonded to two Ge and two Si)", "note": "In HSE06's charge −3 and −4 every held start rebonded, so that the defect left the site at which it was made, or spread into the glass. A level to a charge that stayed includes that rearrangement, which needn't be undone when the carrier returns. In HSE06 these atoms have left their sites in the clean stack, by up to 2.1 Å: in charge −1 and −2, Si103. The energies and levels of such a charge include that rearrangement. In HSE06's charge −3 and −4 the defect's rebonding has left Si70 short of a bond, about 6 Å away and 6.5 Å into the Si₀.₂₅Ge₀.₇₅ from interface 1, relaxed Si₀.₂₅Ge₀.₇₅(001) under SiO₂. In charge −3 an unpaired electron is centred there. In HSE06's charge −3 and −4 the defect's rebonding has left Ge71 short of a bond, about 4 Å away and 6.4 Å into the Si₀.₂₅Ge₀.₇₅ from interface 1, relaxed Si₀.₂₅Ge₀.₇₅(001) under SiO₂. A carrier on such an atom counts as staying at the defect, but the place given doesn't follow it there. A cell of twice the area moves HSE06's energy of charge −2 by -0.20 eV, so the values aren't converged to better than that.", "HSE06": 0.27, "HISS": 0.34, "TASK": 0.0, "r²SCAN": 0.06}, {"member": "1.0 Å into the Si₀.₂₅Ge₀.₇₅ from interface 1, relaxed Si₀.₂₅Ge₀.₇₅(001) under SiO₂ (at Si98, which was bonded to two Si, one Ge and one O)", "note": "In HSE06's charge −3 every held start rebonded, so that the defect left the site at which it was made, or spread into the glass. A level to a charge that stayed includes that rearrangement, which needn't be undone when the carrier returns. In r²SCAN charge 0 lies 0.75 eV lower, by its relaxation alone, once the defect has moved to a site nearby, which isn't counted here. In HSE06 these atoms have left their sites in the clean stack, by up to 2.1 Å: in charge +2, O183; in charge +1 and 0, Si128; in charge −1 and −2, O179. The energies and levels of such a charge include that rearrangement. In charge −2 the atoms ended in different forms in HSE06 and r²SCAN, so part of their difference is one of structure. In HSE06's charge +1 and 0 the defect's rebonding has left Si101 short of a bond, about 4 Å away and 1.2 Å into the Si₀.₂₅Ge₀.₇₅ from interface 1, relaxed Si₀.₂₅Ge₀.₇₅(001) under SiO₂. In HSE06's charge −3 the defect's rebonding has left Ge76 short of a bond, about 4 Å away and 5.0 Å into the Si₀.₂₅Ge₀.₇₅ from interface 1, relaxed Si₀.₂₅Ge₀.₇₅(001) under SiO₂. In HSE06's charge −3 the defect's rebonding has left Ge79 short of a bond, about 6 Å away and 5.0 Å into the Si₀.₂₅Ge₀.₇₅ from interface 1, relaxed Si₀.₂₅Ge₀.₇₅(001) under SiO₂. A carrier on such an atom counts as staying at the defect, but the place given doesn't follow it there. A cell of twice the area moves HSE06's energy of charge +2 by -0.17 eV and −3 by +0.15 eV, so the values aren't converged to better than that.", "HSE06": 0.26, "HISS": 0.24, "TASK": 0.07, "r²SCAN": 0.05}, {"member": "0.2 Å into the amorphous SiO₂ from interface 1, relaxed Si₀.₂₅Ge₀.₇₅(001) under SiO₂ (at Si128, which was bonded to two O and two Si)", "note": "In HSE06 these two charges are never the lowest together. In HSE06's charge −1 and −2 a neighbouring Si has moved into the vacant site and left its own, which makes another defect. So a level between such a charge and another joins two different defects. In HSE06 these atoms have left their sites in the clean stack, by up to 2.0 Å: in charge −1 and −2, O179. The energies and levels of such a charge include that rearrangement.", "r²SCAN": 0.8}]}, {"quantity": "the level −1/−2, in eV over the valence edge of Si₀.₂₅Ge₀.₇₅", "methods_and_checks": ["Plane-wave PAW DFT, with waves that fade out about a cutoff of 510 eV and end at 561, the one k-point (¼, ¼, ¼) and 0.01 eV of Gaussian smearing. The meta-GGA r²SCAN and the screened hybrid HSE06 each relaxed all the atoms, at a fixed lattice. Each cell is a periodic stack of 200 to 350 atoms or so, and a charge's images are corrected for in a model of layered dielectrics. Each charge has the lowest form that a search found near that site with the charge kept at the defect. Where a level lies outside the stack's gap, one of its charges is only metastable, and may lie several eV over a form that gives its carrier to the bands. A layer's band edges are calculated apart, in the same functional on a k-mesh, and lined up by the potential at its inner atoms. They are the bulk material's, and lack a thin layer's confinement, though a monolayer's are those of the lone sheet. A crystal's have r²SCAN's shift from spin–orbit coupling, which nothing else has, and a glass's lie in the tails of its bands. Against 10 measured levels of dangling bonds at Si and SiC under SiO₂, HSE06 was 0.58 eV off on average (28% of the gap). That failed our check, as it did no better between like cases than predicting no change. On Si its +1/0 levels were on average 0.31 eV too low (28%), and its 0/−1 levels 0.13 eV too high (12%). On SiC those of a C adatom over a second-layer C, which may not be the measured centre, were 2.01 eV too high (62%). Against 46 measured levels of main-group defects in bulk crystals, placed in the middle of such stacks' channels, HSE06 gave a value for 43, and was 0.13 eV off on average (7% of the gap). That missed our marks, but beat predicting no change between like cases. Against 24 measured levels of transition metals placed likewise, HSE06 was 0.18 eV off on average (13% of the gap). That passed our check. Against 9 measured levels in insulators, which are less surely assigned, HSE06 gave a value for 7, and was 0.54 eV off on average (8% of the insulator's calculated gap), mostly too low. That missed our marks, but beat predicting no change between like cases. Against 36 measured valence offsets at insulators, HSE06 was 0.73 eV off on average (36% of their size), mostly too low. That missed our marks, but beat predicting no change between like cases. HSE06's isotropic hyperfine couplings were a median of 22% from 9 measured ones. That missed our marks, but beat predicting no change between like cases. On SiO₂ on relaxed Si₀.₂₅Ge₀.₇₅(001): The alloy's order has two planes of pure Ge and two of half Ge in turn, which a trend with depth will follow."], "members": [{"member": "8.0 Å into the Si₀.₂₅Ge₀.₇₅ from interface 1, relaxed Si₀.₂₅Ge₀.₇₅(001) under SiO₂ (at Si62, which was bonded to three Ge and one Si)", "note": "In r²SCAN charge −2 lies 0.30 eV lower, by its relaxation alone, once the defect has moved to a site nearby, which isn't counted here. In r²SCAN charge −3 lies 0.16 eV lower, by its relaxation alone, once the defect has moved to a site nearby, which isn't counted here. A cell of twice the area moves HSE06's energy of charge +1 by +0.19 eV and −2 by +0.17 eV, so the values aren't converged to better than that.", "HSE06": 0.45, "HISS": 0.8, "TASK": 0.51, "r²SCAN": 0.25}, {"member": "6.6 Å into the Si₀.₂₅Ge₀.₇₅ from interface 1, relaxed Si₀.₂₅Ge₀.₇₅(001) under SiO₂ (at Si66, which was bonded to three Ge and one Si)", "note": "In HSE06's charge −4 every held start rebonded, so that the defect left the site at which it was made, or spread into the glass. A level to a charge that stayed includes that rearrangement, which needn't be undone when the carrier returns. In r²SCAN charge +2 lies 0.11 eV lower, by its relaxation alone, once the defect has moved to a site nearby, which isn't counted here. In r²SCAN charge −3 lies 0.23 eV lower, by its relaxation alone, once the defect has moved to a site nearby, which isn't counted here. A cell of twice the area moves HSE06's energy of charge −2 by +0.16 eV and −3 by +0.15 eV, so the values aren't converged to better than that.", "HSE06": 0.42, "HISS": 0.77, "TASK": 0.47, "r²SCAN": 0.26}, {"member": "2.4 Å into the Si₀.₂₅Ge₀.₇₅ from interface 1, relaxed Si₀.₂₅Ge₀.₇₅(001) under SiO₂ (at Si96, which was bonded to two Ge and two Si)", "note": "In HSE06's charge −3 and −4 every held start rebonded, so that the defect left the site at which it was made, or spread into the glass. A level to a charge that stayed includes that rearrangement, which needn't be undone when the carrier returns. In HSE06 these atoms have left their sites in the clean stack, by up to 2.1 Å: in charge −1 and −2, Si103. The energies and levels of such a charge include that rearrangement. In HSE06's charge −3 and −4 the defect's rebonding has left Si70 short of a bond, about 6 Å away and 6.5 Å into the Si₀.₂₅Ge₀.₇₅ from interface 1, relaxed Si₀.₂₅Ge₀.₇₅(001) under SiO₂. In charge −3 an unpaired electron is centred there. In HSE06's charge −3 and −4 the defect's rebonding has left Ge71 short of a bond, about 4 Å away and 6.4 Å into the Si₀.₂₅Ge₀.₇₅ from interface 1, relaxed Si₀.₂₅Ge₀.₇₅(001) under SiO₂. A carrier on such an atom counts as staying at the defect, but the place given doesn't follow it there. A cell of twice the area moves HSE06's energy of charge −2 by -0.20 eV, so the values aren't converged to better than that.", "HSE06": 0.54, "HISS": 0.82, "TASK": 0.47, "r²SCAN": 0.35}, {"member": "1.0 Å into the Si₀.₂₅Ge₀.₇₅ from interface 1, relaxed Si₀.₂₅Ge₀.₇₅(001) under SiO₂ (at Si98, which was bonded to two Si, one Ge and one O)", "note": "In HSE06's charge −3 every held start rebonded, so that the defect left the site at which it was made, or spread into the glass. A level to a charge that stayed includes that rearrangement, which needn't be undone when the carrier returns. In r²SCAN charge 0 lies 0.75 eV lower, by its relaxation alone, once the defect has moved to a site nearby, which isn't counted here. In HSE06 these atoms have left their sites in the clean stack, by up to 2.1 Å: in charge +2, O183; in charge +1 and 0, Si128; in charge −1 and −2, O179. The energies and levels of such a charge include that rearrangement. In charge −2 the atoms ended in different forms in HSE06 and r²SCAN, so part of their difference is one of structure. In HSE06's charge +1 and 0 the defect's rebonding has left Si101 short of a bond, about 4 Å away and 1.2 Å into the Si₀.₂₅Ge₀.₇₅ from interface 1, relaxed Si₀.₂₅Ge₀.₇₅(001) under SiO₂. In HSE06's charge −3 the defect's rebonding has left Ge76 short of a bond, about 4 Å away and 5.0 Å into the Si₀.₂₅Ge₀.₇₅ from interface 1, relaxed Si₀.₂₅Ge₀.₇₅(001) under SiO₂. In HSE06's charge −3 the defect's rebonding has left Ge79 short of a bond, about 6 Å away and 5.0 Å into the Si₀.₂₅Ge₀.₇₅ from interface 1, relaxed Si₀.₂₅Ge₀.₇₅(001) under SiO₂. A carrier on such an atom counts as staying at the defect, but the place given doesn't follow it there. A cell of twice the area moves HSE06's energy of charge +2 by -0.17 eV and −3 by +0.15 eV, so the values aren't converged to better than that.", "HSE06": 0.69, "HISS": 1.03}, {"member": "0.2 Å into the amorphous SiO₂ from interface 1, relaxed Si₀.₂₅Ge₀.₇₅(001) under SiO₂ (at Si128, which was bonded to two O and two Si)", "note": "In HSE06 these two charges are never the lowest together. In HSE06's charge −1 and −2 a neighbouring Si has moved into the vacant site and left its own, which makes another defect. So a level between such a charge and another joins two different defects. In HSE06 these atoms have left their sites in the clean stack, by up to 2.0 Å: in charge −1 and −2, O179. The energies and levels of such a charge include that rearrangement."}]}, {"quantity": "the level −2/−3, in eV over the valence edge of Si₀.₂₅Ge₀.₇₅", "methods_and_checks": ["Plane-wave PAW DFT, with waves that fade out about a cutoff of 510 eV and end at 561, the one k-point (¼, ¼, ¼) and 0.01 eV of Gaussian smearing. The meta-GGA r²SCAN and the screened hybrid HSE06 each relaxed all the atoms, at a fixed lattice. Each cell is a periodic stack of 200 to 350 atoms or so, and a charge's images are corrected for in a model of layered dielectrics. Each charge has the lowest form that a search found near that site with the charge kept at the defect. Where a level lies outside the stack's gap, one of its charges is only metastable, and may lie several eV over a form that gives its carrier to the bands. A layer's band edges are calculated apart, in the same functional on a k-mesh, and lined up by the potential at its inner atoms. They are the bulk material's, and lack a thin layer's confinement, though a monolayer's are those of the lone sheet. A crystal's have r²SCAN's shift from spin–orbit coupling, which nothing else has, and a glass's lie in the tails of its bands. Against 10 measured levels of dangling bonds at Si and SiC under SiO₂, HSE06 was 0.58 eV off on average (28% of the gap). That failed our check, as it did no better between like cases than predicting no change. On Si its +1/0 levels were on average 0.31 eV too low (28%), and its 0/−1 levels 0.13 eV too high (12%). On SiC those of a C adatom over a second-layer C, which may not be the measured centre, were 2.01 eV too high (62%). Against 46 measured levels of main-group defects in bulk crystals, placed in the middle of such stacks' channels, HSE06 gave a value for 43, and was 0.13 eV off on average (7% of the gap). That missed our marks, but beat predicting no change between like cases. Against 24 measured levels of transition metals placed likewise, HSE06 was 0.18 eV off on average (13% of the gap). That passed our check. Against 9 measured levels in insulators, which are less surely assigned, HSE06 gave a value for 7, and was 0.54 eV off on average (8% of the insulator's calculated gap), mostly too low. That missed our marks, but beat predicting no change between like cases. Against 36 measured valence offsets at insulators, HSE06 was 0.73 eV off on average (36% of their size), mostly too low. That missed our marks, but beat predicting no change between like cases. HSE06's isotropic hyperfine couplings were a median of 22% from 9 measured ones. That missed our marks, but beat predicting no change between like cases. On SiO₂ on relaxed Si₀.₂₅Ge₀.₇₅(001): The alloy's order has two planes of pure Ge and two of half Ge in turn, which a trend with depth will follow."], "members": [{"member": "8.0 Å into the Si₀.₂₅Ge₀.₇₅ from interface 1, relaxed Si₀.₂₅Ge₀.₇₅(001) under SiO₂ (at Si62, which was bonded to three Ge and one Si)", "note": "In r²SCAN charge −2 lies 0.30 eV lower, by its relaxation alone, once the defect has moved to a site nearby, which isn't counted here. In r²SCAN charge −3 lies 0.16 eV lower, by its relaxation alone, once the defect has moved to a site nearby, which isn't counted here. A cell of twice the area moves HSE06's energy of charge +1 by +0.19 eV and −2 by +0.17 eV, so the values aren't converged to better than that.", "HSE06": 0.82, "HISS": 1.04, "TASK": 0.76, "r²SCAN": 0.61}, {"member": "6.6 Å into the Si₀.₂₅Ge₀.₇₅ from interface 1, relaxed Si₀.₂₅Ge₀.₇₅(001) under SiO₂ (at Si66, which was bonded to three Ge and one Si)", "note": "In HSE06's charge −4 every held start rebonded, so that the defect left the site at which it was made, or spread into the glass. A level to a charge that stayed includes that rearrangement, which needn't be undone when the carrier returns. In r²SCAN charge +2 lies 0.11 eV lower, by its relaxation alone, once the defect has moved to a site nearby, which isn't counted here. In r²SCAN charge −3 lies 0.23 eV lower, by its relaxation alone, once the defect has moved to a site nearby, which isn't counted here. A cell of twice the area moves HSE06's energy of charge −2 by +0.16 eV and −3 by +0.15 eV, so the values aren't converged to better than that.", "HSE06": 0.85, "HISS": 1.07, "TASK": 0.82, "r²SCAN": 0.63}, {"member": "2.4 Å into the Si₀.₂₅Ge₀.₇₅ from interface 1, relaxed Si₀.₂₅Ge₀.₇₅(001) under SiO₂ (at Si96, which was bonded to two Ge and two Si)", "note": "In HSE06's charge −3 and −4 every held start rebonded, so that the defect left the site at which it was made, or spread into the glass. A level to a charge that stayed includes that rearrangement, which needn't be undone when the carrier returns. In HSE06 these atoms have left their sites in the clean stack, by up to 2.1 Å: in charge −1 and −2, Si103. The energies and levels of such a charge include that rearrangement. In HSE06's charge −3 and −4 the defect's rebonding has left Si70 short of a bond, about 6 Å away and 6.5 Å into the Si₀.₂₅Ge₀.₇₅ from interface 1, relaxed Si₀.₂₅Ge₀.₇₅(001) under SiO₂. In charge −3 an unpaired electron is centred there. In HSE06's charge −3 and −4 the defect's rebonding has left Ge71 short of a bond, about 4 Å away and 6.4 Å into the Si₀.₂₅Ge₀.₇₅ from interface 1, relaxed Si₀.₂₅Ge₀.₇₅(001) under SiO₂. A carrier on such an atom counts as staying at the defect, but the place given doesn't follow it there. A cell of twice the area moves HSE06's energy of charge −2 by -0.20 eV, so the values aren't converged to better than that.", "HSE06": 1.0, "HISS": 1.44, "TASK": 1.24, "r²SCAN": 0.69}, {"member": "1.0 Å into the Si₀.₂₅Ge₀.₇₅ from interface 1, relaxed Si₀.₂₅Ge₀.₇₅(001) under SiO₂ (at Si98, which was bonded to two Si, one Ge and one O)", "note": "In HSE06's charge −3 every held start rebonded, so that the defect left the site at which it was made, or spread into the glass. A level to a charge that stayed includes that rearrangement, which needn't be undone when the carrier returns. In r²SCAN charge 0 lies 0.75 eV lower, by its relaxation alone, once the defect has moved to a site nearby, which isn't counted here. In HSE06 these atoms have left their sites in the clean stack, by up to 2.1 Å: in charge +2, O183; in charge +1 and 0, Si128; in charge −1 and −2, O179. The energies and levels of such a charge include that rearrangement. In charge −2 the atoms ended in different forms in HSE06 and r²SCAN, so part of their difference is one of structure. In HSE06's charge +1 and 0 the defect's rebonding has left Si101 short of a bond, about 4 Å away and 1.2 Å into the Si₀.₂₅Ge₀.₇₅ from interface 1, relaxed Si₀.₂₅Ge₀.₇₅(001) under SiO₂. In HSE06's charge −3 the defect's rebonding has left Ge76 short of a bond, about 4 Å away and 5.0 Å into the Si₀.₂₅Ge₀.₇₅ from interface 1, relaxed Si₀.₂₅Ge₀.₇₅(001) under SiO₂. In HSE06's charge −3 the defect's rebonding has left Ge79 short of a bond, about 6 Å away and 5.0 Å into the Si₀.₂₅Ge₀.₇₅ from interface 1, relaxed Si₀.₂₅Ge₀.₇₅(001) under SiO₂. A carrier on such an atom counts as staying at the defect, but the place given doesn't follow it there. A cell of twice the area moves HSE06's energy of charge +2 by -0.17 eV and −3 by +0.15 eV, so the values aren't converged to better than that.", "HSE06": 2.1, "HISS": 2.73, "TASK": 2.23, "r²SCAN": 1.8}], "agreement": {"margin": 0.05, "HISS against HSE06": {"on_each_member's_sign": {"agree": 4, "disagree": 0}, "on_each_pair's_order": {"agree": 5, "disagree": 0, "too_close_to_tell": 1}, "mean_difference": 0.378, "mean_absolute_difference_as_percent_of_the_mean_size": 31.7, "mean_absolute_difference_in_changes_between_members_as_percent_of_their_mean_size": 36.3}, "TASK against HSE06": {"on_each_member's_sign": {"agree": 4, "disagree": 0}, "on_each_pair's_order": {"agree": 5, "disagree": 0, "too_close_to_tell": 1}, "mean_difference": 0.07, "mean_absolute_difference_as_percent_of_the_mean_size": 9.6, "mean_absolute_difference_in_changes_between_members_as_percent_of_their_mean_size": 26.6}, "r²SCAN against HSE06": {"on_each_member's_sign": {"agree": 4, "disagree": 0}, "on_each_pair's_order": {"agree": 5, "disagree": 0, "too_close_to_tell": 1}, "mean_difference": -0.26, "mean_absolute_difference_as_percent_of_the_mean_size": 21.8, "mean_absolute_difference_in_changes_between_members_as_percent_of_their_mean_size": 9.5}}}, {"quantity": "the level −3/−4, in eV over the valence edge of Si₀.₂₅Ge₀.₇₅", "methods_and_checks": ["Plane-wave PAW DFT, with waves that fade out about a cutoff of 510 eV and end at 561, the one k-point (¼, ¼, ¼) and 0.01 eV of Gaussian smearing. The meta-GGA r²SCAN and the screened hybrid HSE06 each relaxed all the atoms, at a fixed lattice. Each cell is a periodic stack of 200 to 350 atoms or so, and a charge's images are corrected for in a model of layered dielectrics. Each charge has the lowest form that a search found near that site with the charge kept at the defect. Where a level lies outside the stack's gap, one of its charges is only metastable, and may lie several eV over a form that gives its carrier to the bands. A layer's band edges are calculated apart, in the same functional on a k-mesh, and lined up by the potential at its inner atoms. They are the bulk material's, and lack a thin layer's confinement, though a monolayer's are those of the lone sheet. A crystal's have r²SCAN's shift from spin–orbit coupling, which nothing else has, and a glass's lie in the tails of its bands. Against 10 measured levels of dangling bonds at Si and SiC under SiO₂, HSE06 was 0.58 eV off on average (28% of the gap). That failed our check, as it did no better between like cases than predicting no change. On Si its +1/0 levels were on average 0.31 eV too low (28%), and its 0/−1 levels 0.13 eV too high (12%). On SiC those of a C adatom over a second-layer C, which may not be the measured centre, were 2.01 eV too high (62%). Against 46 measured levels of main-group defects in bulk crystals, placed in the middle of such stacks' channels, HSE06 gave a value for 43, and was 0.13 eV off on average (7% of the gap). That missed our marks, but beat predicting no change between like cases. Against 24 measured levels of transition metals placed likewise, HSE06 was 0.18 eV off on average (13% of the gap). That passed our check. Against 9 measured levels in insulators, which are less surely assigned, HSE06 gave a value for 7, and was 0.54 eV off on average (8% of the insulator's calculated gap), mostly too low. That missed our marks, but beat predicting no change between like cases. Against 36 measured valence offsets at insulators, HSE06 was 0.73 eV off on average (36% of their size), mostly too low. That missed our marks, but beat predicting no change between like cases. HSE06's isotropic hyperfine couplings were a median of 22% from 9 measured ones. That missed our marks, but beat predicting no change between like cases. On SiO₂ on relaxed Si₀.₂₅Ge₀.₇₅(001): The alloy's order has two planes of pure Ge and two of half Ge in turn, which a trend with depth will follow."], "members": [{"member": "8.0 Å into the Si₀.₂₅Ge₀.₇₅ from interface 1, relaxed Si₀.₂₅Ge₀.₇₅(001) under SiO₂ (at Si62, which was bonded to three Ge and one Si)", "note": "In r²SCAN charge −2 lies 0.30 eV lower, by its relaxation alone, once the defect has moved to a site nearby, which isn't counted here. In r²SCAN charge −3 lies 0.16 eV lower, by its relaxation alone, once the defect has moved to a site nearby, which isn't counted here. A cell of twice the area moves HSE06's energy of charge +1 by +0.19 eV and −2 by +0.17 eV, so the values aren't converged to better than that.", "HSE06": 1.1, "HISS": 1.39, "TASK": 1.09}, {"member": "6.6 Å into the Si₀.₂₅Ge₀.₇₅ from interface 1, relaxed Si₀.₂₅Ge₀.₇₅(001) under SiO₂ (at Si66, which was bonded to three Ge and one Si)", "note": "In HSE06's charge −4 every held start rebonded, so that the defect left the site at which it was made, or spread into the glass. A level to a charge that stayed includes that rearrangement, which needn't be undone when the carrier returns. In r²SCAN charge +2 lies 0.11 eV lower, by its relaxation alone, once the defect has moved to a site nearby, which isn't counted here. In r²SCAN charge −3 lies 0.23 eV lower, by its relaxation alone, once the defect has moved to a site nearby, which isn't counted here. A cell of twice the area moves HSE06's energy of charge −2 by +0.16 eV and −3 by +0.15 eV, so the values aren't converged to better than that.", "HSE06": 0.92, "TASK": 0.86}, {"member": "2.4 Å into the Si₀.₂₅Ge₀.₇₅ from interface 1, relaxed Si₀.₂₅Ge₀.₇₅(001) under SiO₂ (at Si96, which was bonded to two Ge and two Si)", "note": "In HSE06's charge −3 and −4 every held start rebonded, so that the defect left the site at which it was made, or spread into the glass. A level to a charge that stayed includes that rearrangement, which needn't be undone when the carrier returns. In HSE06 these atoms have left their sites in the clean stack, by up to 2.1 Å: in charge −1 and −2, Si103. The energies and levels of such a charge include that rearrangement. In HSE06's charge −3 and −4 the defect's rebonding has left Si70 short of a bond, about 6 Å away and 6.5 Å into the Si₀.₂₅Ge₀.₇₅ from interface 1, relaxed Si₀.₂₅Ge₀.₇₅(001) under SiO₂. In charge −3 an unpaired electron is centred there. In HSE06's charge −3 and −4 the defect's rebonding has left Ge71 short of a bond, about 4 Å away and 6.4 Å into the Si₀.₂₅Ge₀.₇₅ from interface 1, relaxed Si₀.₂₅Ge₀.₇₅(001) under SiO₂. A carrier on such an atom counts as staying at the defect, but the place given doesn't follow it there. A cell of twice the area moves HSE06's energy of charge −2 by -0.20 eV, so the values aren't converged to better than that.", "HSE06": 1.21, "HISS": 1.55, "TASK": 1.28, "r²SCAN": 0.97}]}, {"quantity": "the formation energy of charge +1, in eV, with atoms exchanged with their elements and the Fermi level at the valence edge of Si₀.₂₅Ge₀.₇₅", "methods_and_checks": ["Plane-wave PAW DFT, with waves that fade out about a cutoff of 510 eV and end at 561, the one k-point (¼, ¼, ¼) and 0.01 eV of Gaussian smearing. The meta-GGA r²SCAN and the screened hybrid HSE06 each relaxed all the atoms, at a fixed lattice. Each cell is a periodic stack of 200 to 350 atoms or so, and a charge's images are corrected for in a model of layered dielectrics. Each charge has the lowest form that a search found near that site with the charge kept at the defect. Where a level lies outside the stack's gap, one of its charges is only metastable, and may lie several eV over a form that gives its carrier to the bands. A layer's band edges are calculated apart, in the same functional on a k-mesh, and lined up by the potential at its inner atoms. They are the bulk material's, and lack a thin layer's confinement, though a monolayer's are those of the lone sheet. A crystal's have r²SCAN's shift from spin–orbit coupling, which nothing else has, and a glass's lie in the tails of its bands. Against 10 measured levels of dangling bonds at Si and SiC under SiO₂, HSE06 was 0.58 eV off on average (28% of the gap). That failed our check, as it did no better between like cases than predicting no change. On Si its +1/0 levels were on average 0.31 eV too low (28%), and its 0/−1 levels 0.13 eV too high (12%). On SiC those of a C adatom over a second-layer C, which may not be the measured centre, were 2.01 eV too high (62%). Against 46 measured levels of main-group defects in bulk crystals, placed in the middle of such stacks' channels, HSE06 gave a value for 43, and was 0.13 eV off on average (7% of the gap). That missed our marks, but beat predicting no change between like cases. Against 24 measured levels of transition metals placed likewise, HSE06 was 0.18 eV off on average (13% of the gap). That passed our check. Against 9 measured levels in insulators, which are less surely assigned, HSE06 gave a value for 7, and was 0.54 eV off on average (8% of the insulator's calculated gap), mostly too low. That missed our marks, but beat predicting no change between like cases. Against 36 measured valence offsets at insulators, HSE06 was 0.73 eV off on average (36% of their size), mostly too low. That missed our marks, but beat predicting no change between like cases. HSE06's isotropic hyperfine couplings were a median of 22% from 9 measured ones. That missed our marks, but beat predicting no change between like cases. On SiO₂ on relaxed Si₀.₂₅Ge₀.₇₅(001): The alloy's order has two planes of pure Ge and two of half Ge in turn, which a trend with depth will follow."], "members": [{"member": "8.0 Å into the Si₀.₂₅Ge₀.₇₅ from interface 1, relaxed Si₀.₂₅Ge₀.₇₅(001) under SiO₂ (at Si62, which was bonded to three Ge and one Si)", "note": "In r²SCAN charge −2 lies 0.30 eV lower, by its relaxation alone, once the defect has moved to a site nearby, which isn't counted here. In r²SCAN charge −3 lies 0.16 eV lower, by its relaxation alone, once the defect has moved to a site nearby, which isn't counted here. A cell of twice the area moves HSE06's energy of charge +1 by +0.19 eV and −2 by +0.17 eV, so the values aren't converged to better than that.", "HSE06": 3.63, "HISS": 3.95, "r²SCAN": 3.57}, {"member": "6.6 Å into the Si₀.₂₅Ge₀.₇₅ from interface 1, relaxed Si₀.₂₅Ge₀.₇₅(001) under SiO₂ (at Si66, which was bonded to three Ge and one Si)", "note": "In HSE06's charge −4 every held start rebonded, so that the defect left the site at which it was made, or spread into the glass. A level to a charge that stayed includes that rearrangement, which needn't be undone when the carrier returns. In r²SCAN charge +2 lies 0.11 eV lower, by its relaxation alone, once the defect has moved to a site nearby, which isn't counted here. In r²SCAN charge −3 lies 0.23 eV lower, by its relaxation alone, once the defect has moved to a site nearby, which isn't counted here. A cell of twice the area moves HSE06's energy of charge −2 by +0.16 eV and −3 by +0.15 eV, so the values aren't converged to better than that.", "HSE06": 3.69, "HISS": 4.01, "r²SCAN": 3.65}, {"member": "1.0 Å into the Si₀.₂₅Ge₀.₇₅ from interface 1, relaxed Si₀.₂₅Ge₀.₇₅(001) under SiO₂ (at Si98, which was bonded to two Si, one Ge and one O)", "note": "In HSE06's charge −3 every held start rebonded, so that the defect left the site at which it was made, or spread into the glass. A level to a charge that stayed includes that rearrangement, which needn't be undone when the carrier returns. In r²SCAN charge 0 lies 0.75 eV lower, by its relaxation alone, once the defect has moved to a site nearby, which isn't counted here. In HSE06 these atoms have left their sites in the clean stack, by up to 2.1 Å: in charge +2, O183; in charge +1 and 0, Si128; in charge −1 and −2, O179. The energies and levels of such a charge include that rearrangement. In charge −2 the atoms ended in different forms in HSE06 and r²SCAN, so part of their difference is one of structure. In HSE06's charge +1 and 0 the defect's rebonding has left Si101 short of a bond, about 4 Å away and 1.2 Å into the Si₀.₂₅Ge₀.₇₅ from interface 1, relaxed Si₀.₂₅Ge₀.₇₅(001) under SiO₂. In HSE06's charge −3 the defect's rebonding has left Ge76 short of a bond, about 4 Å away and 5.0 Å into the Si₀.₂₅Ge₀.₇₅ from interface 1, relaxed Si₀.₂₅Ge₀.₇₅(001) under SiO₂. In HSE06's charge −3 the defect's rebonding has left Ge79 short of a bond, about 6 Å away and 5.0 Å into the Si₀.₂₅Ge₀.₇₅ from interface 1, relaxed Si₀.₂₅Ge₀.₇₅(001) under SiO₂. A carrier on such an atom counts as staying at the defect, but the place given doesn't follow it there. A cell of twice the area moves HSE06's energy of charge +2 by -0.17 eV and −3 by +0.15 eV, so the values aren't converged to better than that.", "HSE06": 2.91, "HISS": 3.11, "r²SCAN": 3.01}], "agreement": {"margin": 0.05, "all methods": {"on_each_member's_sign": {"agree": 3, "disagree": 0}, "on_each_pair's_order": {"agree": 3, "disagree": 0}}, "HISS against HSE06": {"on_each_member's_sign": {"agree": 3, "disagree": 0}, "on_each_pair's_order": {"agree": 3, "disagree": 0}, "mean_difference": 0.28, "mean_absolute_difference_as_percent_of_the_mean_size": 8.2, "mean_absolute_difference_in_changes_between_members_as_percent_of_their_mean_size": 15.4}, "r²SCAN against HSE06": {"on_each_member's_sign": {"agree": 3, "disagree": 0}, "on_each_pair's_order": {"agree": 3, "disagree": 0}, "mean_difference": 0.0, "mean_absolute_difference_as_percent_of_the_mean_size": 2.0, "mean_absolute_difference_in_changes_between_members_as_percent_of_their_mean_size": 20.5}}}, {"quantity": "the formation energy of charge 0, in eV, with atoms exchanged with their elements", "methods_and_checks": ["Plane-wave PAW DFT, with waves that fade out about a cutoff of 510 eV and end at 561, the one k-point (¼, ¼, ¼) and 0.01 eV of Gaussian smearing. The meta-GGA r²SCAN and the screened hybrid HSE06 each relaxed all the atoms, at a fixed lattice. Each cell is a periodic stack of 200 to 350 atoms or so, and a charge's images are corrected for in a model of layered dielectrics. Each charge has the lowest form that a search found near that site with the charge kept at the defect. Where a level lies outside the stack's gap, one of its charges is only metastable, and may lie several eV over a form that gives its carrier to the bands. A layer's band edges are calculated apart, in the same functional on a k-mesh, and lined up by the potential at its inner atoms. They are the bulk material's, and lack a thin layer's confinement, though a monolayer's are those of the lone sheet. A crystal's have r²SCAN's shift from spin–orbit coupling, which nothing else has, and a glass's lie in the tails of its bands. Against 10 measured levels of dangling bonds at Si and SiC under SiO₂, HSE06 was 0.58 eV off on average (28% of the gap). That failed our check, as it did no better between like cases than predicting no change. On Si its +1/0 levels were on average 0.31 eV too low (28%), and its 0/−1 levels 0.13 eV too high (12%). On SiC those of a C adatom over a second-layer C, which may not be the measured centre, were 2.01 eV too high (62%). Against 46 measured levels of main-group defects in bulk crystals, placed in the middle of such stacks' channels, HSE06 gave a value for 43, and was 0.13 eV off on average (7% of the gap). That missed our marks, but beat predicting no change between like cases. Against 24 measured levels of transition metals placed likewise, HSE06 was 0.18 eV off on average (13% of the gap). That passed our check. Against 9 measured levels in insulators, which are less surely assigned, HSE06 gave a value for 7, and was 0.54 eV off on average (8% of the insulator's calculated gap), mostly too low. That missed our marks, but beat predicting no change between like cases. Against 36 measured valence offsets at insulators, HSE06 was 0.73 eV off on average (36% of their size), mostly too low. That missed our marks, but beat predicting no change between like cases. HSE06's isotropic hyperfine couplings were a median of 22% from 9 measured ones. That missed our marks, but beat predicting no change between like cases. On SiO₂ on relaxed Si₀.₂₅Ge₀.₇₅(001): The alloy's order has two planes of pure Ge and two of half Ge in turn, which a trend with depth will follow."], "members": [{"member": "8.0 Å into the Si₀.₂₅Ge₀.₇₅ from interface 1, relaxed Si₀.₂₅Ge₀.₇₅(001) under SiO₂ (at Si62, which was bonded to three Ge and one Si)", "note": "In r²SCAN charge −2 lies 0.30 eV lower, by its relaxation alone, once the defect has moved to a site nearby, which isn't counted here. In r²SCAN charge −3 lies 0.16 eV lower, by its relaxation alone, once the defect has moved to a site nearby, which isn't counted here. A cell of twice the area moves HSE06's energy of charge +1 by +0.19 eV and −2 by +0.17 eV, so the values aren't converged to better than that.", "HSE06": 3.5, "HISS": 4.14, "r²SCAN": 3.31}, {"member": "6.6 Å into the Si₀.₂₅Ge₀.₇₅ from interface 1, relaxed Si₀.₂₅Ge₀.₇₅(001) under SiO₂ (at Si66, which was bonded to three Ge and one Si)", "note": "In HSE06's charge −4 every held start rebonded, so that the defect left the site at which it was made, or spread into the glass. A level to a charge that stayed includes that rearrangement, which needn't be undone when the carrier returns. In r²SCAN charge +2 lies 0.11 eV lower, by its relaxation alone, once the defect has moved to a site nearby, which isn't counted here. In r²SCAN charge −3 lies 0.23 eV lower, by its relaxation alone, once the defect has moved to a site nearby, which isn't counted here. A cell of twice the area moves HSE06's energy of charge −2 by +0.16 eV and −3 by +0.15 eV, so the values aren't converged to better than that.", "HSE06": 3.5, "HISS": 4.11, "r²SCAN": 3.34}, {"member": "2.4 Å into the Si₀.₂₅Ge₀.₇₅ from interface 1, relaxed Si₀.₂₅Ge₀.₇₅(001) under SiO₂ (at Si96, which was bonded to two Ge and two Si)", "note": "In HSE06's charge −3 and −4 every held start rebonded, so that the defect left the site at which it was made, or spread into the glass. A level to a charge that stayed includes that rearrangement, which needn't be undone when the carrier returns. In HSE06 these atoms have left their sites in the clean stack, by up to 2.1 Å: in charge −1 and −2, Si103. The energies and levels of such a charge include that rearrangement. In HSE06's charge −3 and −4 the defect's rebonding has left Si70 short of a bond, about 6 Å away and 6.5 Å into the Si₀.₂₅Ge₀.₇₅ from interface 1, relaxed Si₀.₂₅Ge₀.₇₅(001) under SiO₂. In charge −3 an unpaired electron is centred there. In HSE06's charge −3 and −4 the defect's rebonding has left Ge71 short of a bond, about 4 Å away and 6.4 Å into the Si₀.₂₅Ge₀.₇₅ from interface 1, relaxed Si₀.₂₅Ge₀.₇₅(001) under SiO₂. A carrier on such an atom counts as staying at the defect, but the place given doesn't follow it there. A cell of twice the area moves HSE06's energy of charge −2 by -0.20 eV, so the values aren't converged to better than that.", "HSE06": 3.06, "HISS": 3.54, "r²SCAN": 2.99}, {"member": "1.0 Å into the Si₀.₂₅Ge₀.₇₅ from interface 1, relaxed Si₀.₂₅Ge₀.₇₅(001) under SiO₂ (at Si98, which was bonded to two Si, one Ge and one O)", "note": "In HSE06's charge −3 every held start rebonded, so that the defect left the site at which it was made, or spread into the glass. A level to a charge that stayed includes that rearrangement, which needn't be undone when the carrier returns. In r²SCAN charge 0 lies 0.75 eV lower, by its relaxation alone, once the defect has moved to a site nearby, which isn't counted here. In HSE06 these atoms have left their sites in the clean stack, by up to 2.1 Å: in charge +2, O183; in charge +1 and 0, Si128; in charge −1 and −2, O179. The energies and levels of such a charge include that rearrangement. In charge −2 the atoms ended in different forms in HSE06 and r²SCAN, so part of their difference is one of structure. In HSE06's charge +1 and 0 the defect's rebonding has left Si101 short of a bond, about 4 Å away and 1.2 Å into the Si₀.₂₅Ge₀.₇₅ from interface 1, relaxed Si₀.₂₅Ge₀.₇₅(001) under SiO₂. In HSE06's charge −3 the defect's rebonding has left Ge76 short of a bond, about 4 Å away and 5.0 Å into the Si₀.₂₅Ge₀.₇₅ from interface 1, relaxed Si₀.₂₅Ge₀.₇₅(001) under SiO₂. In HSE06's charge −3 the defect's rebonding has left Ge79 short of a bond, about 6 Å away and 5.0 Å into the Si₀.₂₅Ge₀.₇₅ from interface 1, relaxed Si₀.₂₅Ge₀.₇₅(001) under SiO₂. A carrier on such an atom counts as staying at the defect, but the place given doesn't follow it there. A cell of twice the area moves HSE06's energy of charge +2 by -0.17 eV and −3 by +0.15 eV, so the values aren't converged to better than that.", "HSE06": 2.53, "HISS": 2.96, "r²SCAN": 2.47}, {"member": "0.2 Å into the amorphous SiO₂ from interface 1, relaxed Si₀.₂₅Ge₀.₇₅(001) under SiO₂ (at Si128, which was bonded to two O and two Si)", "note": "In HSE06's charge −1 and −2 a neighbouring Si has moved into the vacant site and left its own, which makes another defect. So a level between such a charge and another joins two different defects. In HSE06 these atoms have left their sites in the clean stack, by up to 2.0 Å: in charge −1 and −2, O179. The energies and levels of such a charge include that rearrangement.", "HSE06": 1.77, "HISS": 2.21, "r²SCAN": 1.72}], "agreement": {"margin": 0.05, "all methods": {"on_each_member's_sign": {"agree": 5, "disagree": 0}, "on_each_pair's_order": {"agree": 9, "disagree": 0, "too_close_to_tell": 1}}, "HISS against HSE06": {"on_each_member's_sign": {"agree": 5, "disagree": 0}, "on_each_pair's_order": {"agree": 9, "disagree": 0, "too_close_to_tell": 1}, "mean_difference": 0.52, "mean_absolute_difference_as_percent_of_the_mean_size": 18.1, "mean_absolute_difference_in_changes_between_members_as_percent_of_their_mean_size": 13.3}, "r²SCAN against HSE06": {"on_each_member's_sign": {"agree": 5, "disagree": 0}, "on_each_pair's_order": {"agree": 9, "disagree": 0, "too_close_to_tell": 1}, "mean_difference": -0.106, "mean_absolute_difference_as_percent_of_the_mean_size": 3.7, "mean_absolute_difference_in_changes_between_members_as_percent_of_their_mean_size": 8.6}}}, {"quantity": "the formation energy of charge −1, in eV, with atoms exchanged with their elements and the Fermi level at the valence edge of Si₀.₂₅Ge₀.₇₅", "methods_and_checks": ["Plane-wave PAW DFT, with waves that fade out about a cutoff of 510 eV and end at 561, the one k-point (¼, ¼, ¼) and 0.01 eV of Gaussian smearing. The meta-GGA r²SCAN and the screened hybrid HSE06 each relaxed all the atoms, at a fixed lattice. Each cell is a periodic stack of 200 to 350 atoms or so, and a charge's images are corrected for in a model of layered dielectrics. Each charge has the lowest form that a search found near that site with the charge kept at the defect. Where a level lies outside the stack's gap, one of its charges is only metastable, and may lie several eV over a form that gives its carrier to the bands. A layer's band edges are calculated apart, in the same functional on a k-mesh, and lined up by the potential at its inner atoms. They are the bulk material's, and lack a thin layer's confinement, though a monolayer's are those of the lone sheet. A crystal's have r²SCAN's shift from spin–orbit coupling, which nothing else has, and a glass's lie in the tails of its bands. Against 10 measured levels of dangling bonds at Si and SiC under SiO₂, HSE06 was 0.58 eV off on average (28% of the gap). That failed our check, as it did no better between like cases than predicting no change. On Si its +1/0 levels were on average 0.31 eV too low (28%), and its 0/−1 levels 0.13 eV too high (12%). On SiC those of a C adatom over a second-layer C, which may not be the measured centre, were 2.01 eV too high (62%). Against 46 measured levels of main-group defects in bulk crystals, placed in the middle of such stacks' channels, HSE06 gave a value for 43, and was 0.13 eV off on average (7% of the gap). That missed our marks, but beat predicting no change between like cases. Against 24 measured levels of transition metals placed likewise, HSE06 was 0.18 eV off on average (13% of the gap). That passed our check. Against 9 measured levels in insulators, which are less surely assigned, HSE06 gave a value for 7, and was 0.54 eV off on average (8% of the insulator's calculated gap), mostly too low. That missed our marks, but beat predicting no change between like cases. Against 36 measured valence offsets at insulators, HSE06 was 0.73 eV off on average (36% of their size), mostly too low. That missed our marks, but beat predicting no change between like cases. HSE06's isotropic hyperfine couplings were a median of 22% from 9 measured ones. That missed our marks, but beat predicting no change between like cases. On SiO₂ on relaxed Si₀.₂₅Ge₀.₇₅(001): The alloy's order has two planes of pure Ge and two of half Ge in turn, which a trend with depth will follow."], "members": [{"member": "8.0 Å into the Si₀.₂₅Ge₀.₇₅ from interface 1, relaxed Si₀.₂₅Ge₀.₇₅(001) under SiO₂ (at Si62, which was bonded to three Ge and one Si)", "note": "In r²SCAN charge −2 lies 0.30 eV lower, by its relaxation alone, once the defect has moved to a site nearby, which isn't counted here. In r²SCAN charge −3 lies 0.16 eV lower, by its relaxation alone, once the defect has moved to a site nearby, which isn't counted here. A cell of twice the area moves HSE06's energy of charge +1 by +0.19 eV and −2 by +0.17 eV, so the values aren't converged to better than that.", "HSE06": 3.65, "HISS": 4.43, "r²SCAN": 3.31}, {"member": "6.6 Å into the Si₀.₂₅Ge₀.₇₅ from interface 1, relaxed Si₀.₂₅Ge₀.₇₅(001) under SiO₂ (at Si66, which was bonded to three Ge and one Si)", "note": "In HSE06's charge −4 every held start rebonded, so that the defect left the site at which it was made, or spread into the glass. A level to a charge that stayed includes that rearrangement, which needn't be undone when the carrier returns. In r²SCAN charge +2 lies 0.11 eV lower, by its relaxation alone, once the defect has moved to a site nearby, which isn't counted here. In r²SCAN charge −3 lies 0.23 eV lower, by its relaxation alone, once the defect has moved to a site nearby, which isn't counted here. A cell of twice the area moves HSE06's energy of charge −2 by +0.16 eV and −3 by +0.15 eV, so the values aren't converged to better than that.", "HSE06": 3.67, "HISS": 4.44, "r²SCAN": 3.31}, {"member": "2.4 Å into the Si₀.₂₅Ge₀.₇₅ from interface 1, relaxed Si₀.₂₅Ge₀.₇₅(001) under SiO₂ (at Si96, which was bonded to two Ge and two Si)", "note": "In HSE06's charge −3 and −4 every held start rebonded, so that the defect left the site at which it was made, or spread into the glass. A level to a charge that stayed includes that rearrangement, which needn't be undone when the carrier returns. In HSE06 these atoms have left their sites in the clean stack, by up to 2.1 Å: in charge −1 and −2, Si103. The energies and levels of such a charge include that rearrangement. In HSE06's charge −3 and −4 the defect's rebonding has left Si70 short of a bond, about 6 Å away and 6.5 Å into the Si₀.₂₅Ge₀.₇₅ from interface 1, relaxed Si₀.₂₅Ge₀.₇₅(001) under SiO₂. In charge −3 an unpaired electron is centred there. In HSE06's charge −3 and −4 the defect's rebonding has left Ge71 short of a bond, about 4 Å away and 6.4 Å into the Si₀.₂₅Ge₀.₇₅ from interface 1, relaxed Si₀.₂₅Ge₀.₇₅(001) under SiO₂. A carrier on such an atom counts as staying at the defect, but the place given doesn't follow it there. A cell of twice the area moves HSE06's energy of charge −2 by -0.20 eV, so the values aren't converged to better than that.", "HSE06": 3.33, "HISS": 3.88, "r²SCAN": 3.04}, {"member": "1.0 Å into the Si₀.₂₅Ge₀.₇₅ from interface 1, relaxed Si₀.₂₅Ge₀.₇₅(001) under SiO₂ (at Si98, which was bonded to two Si, one Ge and one O)", "note": "In HSE06's charge −3 every held start rebonded, so that the defect left the site at which it was made, or spread into the glass. A level to a charge that stayed includes that rearrangement, which needn't be undone when the carrier returns. In r²SCAN charge 0 lies 0.75 eV lower, by its relaxation alone, once the defect has moved to a site nearby, which isn't counted here. In HSE06 these atoms have left their sites in the clean stack, by up to 2.1 Å: in charge +2, O183; in charge +1 and 0, Si128; in charge −1 and −2, O179. The energies and levels of such a charge include that rearrangement. In charge −2 the atoms ended in different forms in HSE06 and r²SCAN, so part of their difference is one of structure. In HSE06's charge +1 and 0 the defect's rebonding has left Si101 short of a bond, about 4 Å away and 1.2 Å into the Si₀.₂₅Ge₀.₇₅ from interface 1, relaxed Si₀.₂₅Ge₀.₇₅(001) under SiO₂. In HSE06's charge −3 the defect's rebonding has left Ge76 short of a bond, about 4 Å away and 5.0 Å into the Si₀.₂₅Ge₀.₇₅ from interface 1, relaxed Si₀.₂₅Ge₀.₇₅(001) under SiO₂. In HSE06's charge −3 the defect's rebonding has left Ge79 short of a bond, about 6 Å away and 5.0 Å into the Si₀.₂₅Ge₀.₇₅ from interface 1, relaxed Si₀.₂₅Ge₀.₇₅(001) under SiO₂. A carrier on such an atom counts as staying at the defect, but the place given doesn't follow it there. A cell of twice the area moves HSE06's energy of charge +2 by -0.17 eV and −3 by +0.15 eV, so the values aren't converged to better than that.", "HSE06": 2.79, "HISS": 3.2, "r²SCAN": 2.52}, {"member": "0.2 Å into the amorphous SiO₂ from interface 1, relaxed Si₀.₂₅Ge₀.₇₅(001) under SiO₂ (at Si128, which was bonded to two O and two Si)", "note": "In HSE06's charge −1 and −2 a neighbouring Si has moved into the vacant site and left its own, which makes another defect. So a level between such a charge and another joins two different defects. In HSE06 these atoms have left their sites in the clean stack, by up to 2.0 Å: in charge −1 and −2, O179. The energies and levels of such a charge include that rearrangement.", "HSE06": 2.79, "HISS": 3.2, "r²SCAN": 2.52}], "agreement": {"margin": 0.05, "all methods": {"on_each_member's_sign": {"agree": 5, "disagree": 0}, "on_each_pair's_order": {"agree": 8, "disagree": 0, "too_close_to_tell": 2}}, "HISS against HSE06": {"on_each_member's_sign": {"agree": 5, "disagree": 0}, "on_each_pair's_order": {"agree": 8, "disagree": 0, "too_close_to_tell": 2}, "mean_difference": 0.584, "mean_absolute_difference_as_percent_of_the_mean_size": 18.0, "mean_absolute_difference_in_changes_between_members_as_percent_of_their_mean_size": 42.0}, "r²SCAN against HSE06": {"on_each_member's_sign": {"agree": 5, "disagree": 0}, "on_each_pair's_order": {"agree": 8, "disagree": 0, "too_close_to_tell": 2}, "mean_difference": -0.306, "mean_absolute_difference_as_percent_of_the_mean_size": 9.4, "mean_absolute_difference_in_changes_between_members_as_percent_of_their_mean_size": 9.5}}}, {"quantity": "the formation energy of charge −2, in eV, with atoms exchanged with their elements and the Fermi level at the valence edge of Si₀.₂₅Ge₀.₇₅", "methods_and_checks": ["Plane-wave PAW DFT, with waves that fade out about a cutoff of 510 eV and end at 561, the one k-point (¼, ¼, ¼) and 0.01 eV of Gaussian smearing. The meta-GGA r²SCAN and the screened hybrid HSE06 each relaxed all the atoms, at a fixed lattice. Each cell is a periodic stack of 200 to 350 atoms or so, and a charge's images are corrected for in a model of layered dielectrics. Each charge has the lowest form that a search found near that site with the charge kept at the defect. Where a level lies outside the stack's gap, one of its charges is only metastable, and may lie several eV over a form that gives its carrier to the bands. A layer's band edges are calculated apart, in the same functional on a k-mesh, and lined up by the potential at its inner atoms. They are the bulk material's, and lack a thin layer's confinement, though a monolayer's are those of the lone sheet. A crystal's have r²SCAN's shift from spin–orbit coupling, which nothing else has, and a glass's lie in the tails of its bands. Against 10 measured levels of dangling bonds at Si and SiC under SiO₂, HSE06 was 0.58 eV off on average (28% of the gap). That failed our check, as it did no better between like cases than predicting no change. On Si its +1/0 levels were on average 0.31 eV too low (28%), and its 0/−1 levels 0.13 eV too high (12%). On SiC those of a C adatom over a second-layer C, which may not be the measured centre, were 2.01 eV too high (62%). Against 46 measured levels of main-group defects in bulk crystals, placed in the middle of such stacks' channels, HSE06 gave a value for 43, and was 0.13 eV off on average (7% of the gap). That missed our marks, but beat predicting no change between like cases. Against 24 measured levels of transition metals placed likewise, HSE06 was 0.18 eV off on average (13% of the gap). That passed our check. Against 9 measured levels in insulators, which are less surely assigned, HSE06 gave a value for 7, and was 0.54 eV off on average (8% of the insulator's calculated gap), mostly too low. That missed our marks, but beat predicting no change between like cases. Against 36 measured valence offsets at insulators, HSE06 was 0.73 eV off on average (36% of their size), mostly too low. That missed our marks, but beat predicting no change between like cases. HSE06's isotropic hyperfine couplings were a median of 22% from 9 measured ones. That missed our marks, but beat predicting no change between like cases. On SiO₂ on relaxed Si₀.₂₅Ge₀.₇₅(001): The alloy's order has two planes of pure Ge and two of half Ge in turn, which a trend with depth will follow."], "members": [{"member": "8.0 Å into the Si₀.₂₅Ge₀.₇₅ from interface 1, relaxed Si₀.₂₅Ge₀.₇₅(001) under SiO₂ (at Si62, which was bonded to three Ge and one Si)", "note": "In r²SCAN charge −2 lies 0.30 eV lower, by its relaxation alone, once the defect has moved to a site nearby, which isn't counted here. In r²SCAN charge −3 lies 0.16 eV lower, by its relaxation alone, once the defect has moved to a site nearby, which isn't counted here. A cell of twice the area moves HSE06's energy of charge +1 by +0.19 eV and −2 by +0.17 eV, so the values aren't converged to better than that.", "HSE06": 4.1, "HISS": 5.23, "r²SCAN": 3.57}, {"member": "6.6 Å into the Si₀.₂₅Ge₀.₇₅ from interface 1, relaxed Si₀.₂₅Ge₀.₇₅(001) under SiO₂ (at Si66, which was bonded to three Ge and one Si)", "note": "In HSE06's charge −4 every held start rebonded, so that the defect left the site at which it was made, or spread into the glass. A level to a charge that stayed includes that rearrangement, which needn't be undone when the carrier returns. In r²SCAN charge +2 lies 0.11 eV lower, by its relaxation alone, once the defect has moved to a site nearby, which isn't counted here. In r²SCAN charge −3 lies 0.23 eV lower, by its relaxation alone, once the defect has moved to a site nearby, which isn't counted here. A cell of twice the area moves HSE06's energy of charge −2 by +0.16 eV and −3 by +0.15 eV, so the values aren't converged to better than that.", "HSE06": 4.08, "HISS": 5.2, "r²SCAN": 3.56}, {"member": "2.4 Å into the Si₀.₂₅Ge₀.₇₅ from interface 1, relaxed Si₀.₂₅Ge₀.₇₅(001) under SiO₂ (at Si96, which was bonded to two Ge and two Si)", "note": "In HSE06's charge −3 and −4 every held start rebonded, so that the defect left the site at which it was made, or spread into the glass. A level to a charge that stayed includes that rearrangement, which needn't be undone when the carrier returns. In HSE06 these atoms have left their sites in the clean stack, by up to 2.1 Å: in charge −1 and −2, Si103. The energies and levels of such a charge include that rearrangement. In HSE06's charge −3 and −4 the defect's rebonding has left Si70 short of a bond, about 6 Å away and 6.5 Å into the Si₀.₂₅Ge₀.₇₅ from interface 1, relaxed Si₀.₂₅Ge₀.₇₅(001) under SiO₂. In charge −3 an unpaired electron is centred there. In HSE06's charge −3 and −4 the defect's rebonding has left Ge71 short of a bond, about 4 Å away and 6.4 Å into the Si₀.₂₅Ge₀.₇₅ from interface 1, relaxed Si₀.₂₅Ge₀.₇₅(001) under SiO₂. A carrier on such an atom counts as staying at the defect, but the place given doesn't follow it there. A cell of twice the area moves HSE06's energy of charge −2 by -0.20 eV, so the values aren't converged to better than that.", "HSE06": 3.88, "HISS": 4.71, "r²SCAN": 3.4}, {"member": "1.0 Å into the Si₀.₂₅Ge₀.₇₅ from interface 1, relaxed Si₀.₂₅Ge₀.₇₅(001) under SiO₂ (at Si98, which was bonded to two Si, one Ge and one O)", "note": "In HSE06's charge −3 every held start rebonded, so that the defect left the site at which it was made, or spread into the glass. A level to a charge that stayed includes that rearrangement, which needn't be undone when the carrier returns. In r²SCAN charge 0 lies 0.75 eV lower, by its relaxation alone, once the defect has moved to a site nearby, which isn't counted here. In HSE06 these atoms have left their sites in the clean stack, by up to 2.1 Å: in charge +2, O183; in charge +1 and 0, Si128; in charge −1 and −2, O179. The energies and levels of such a charge include that rearrangement. In charge −2 the atoms ended in different forms in HSE06 and r²SCAN, so part of their difference is one of structure. In HSE06's charge +1 and 0 the defect's rebonding has left Si101 short of a bond, about 4 Å away and 1.2 Å into the Si₀.₂₅Ge₀.₇₅ from interface 1, relaxed Si₀.₂₅Ge₀.₇₅(001) under SiO₂. In HSE06's charge −3 the defect's rebonding has left Ge76 short of a bond, about 4 Å away and 5.0 Å into the Si₀.₂₅Ge₀.₇₅ from interface 1, relaxed Si₀.₂₅Ge₀.₇₅(001) under SiO₂. In HSE06's charge −3 the defect's rebonding has left Ge79 short of a bond, about 6 Å away and 5.0 Å into the Si₀.₂₅Ge₀.₇₅ from interface 1, relaxed Si₀.₂₅Ge₀.₇₅(001) under SiO₂. A carrier on such an atom counts as staying at the defect, but the place given doesn't follow it there. A cell of twice the area moves HSE06's energy of charge +2 by -0.17 eV and −3 by +0.15 eV, so the values aren't converged to better than that.", "HSE06": 3.48, "HISS": 4.22, "r²SCAN": 2.98}, {"member": "0.2 Å into the amorphous SiO₂ from interface 1, relaxed Si₀.₂₅Ge₀.₇₅(001) under SiO₂ (at Si128, which was bonded to two O and two Si)", "note": "In HSE06's charge −1 and −2 a neighbouring Si has moved into the vacant site and left its own, which makes another defect. So a level between such a charge and another joins two different defects. In HSE06 these atoms have left their sites in the clean stack, by up to 2.0 Å: in charge −1 and −2, O179. The energies and levels of such a charge include that rearrangement.", "HSE06": 3.46, "HISS": 4.2, "r²SCAN": 2.98}], "agreement": {"margin": 0.05, "all methods": {"on_each_member's_sign": {"agree": 5, "disagree": 0}, "on_each_pair's_order": {"agree": 8, "disagree": 0, "too_close_to_tell": 2}}, "HISS against HSE06": {"on_each_member's_sign": {"agree": 5, "disagree": 0}, "on_each_pair's_order": {"agree": 8, "disagree": 0, "too_close_to_tell": 2}, "mean_difference": 0.912, "mean_absolute_difference_as_percent_of_the_mean_size": 24.0, "mean_absolute_difference_in_changes_between_members_as_percent_of_their_mean_size": 61.7}, "r²SCAN against HSE06": {"on_each_member's_sign": {"agree": 5, "disagree": 0}, "on_each_pair's_order": {"agree": 8, "disagree": 0, "too_close_to_tell": 2}, "mean_difference": -0.502, "mean_absolute_difference_as_percent_of_the_mean_size": 13.2, "mean_absolute_difference_in_changes_between_members_as_percent_of_their_mean_size": 7.4}}}, {"quantity": "the formation energy of charge −3, in eV, with atoms exchanged with their elements and the Fermi level at the valence edge of Si₀.₂₅Ge₀.₇₅", "methods_and_checks": ["Plane-wave PAW DFT, with waves that fade out about a cutoff of 510 eV and end at 561, the one k-point (¼, ¼, ¼) and 0.01 eV of Gaussian smearing. The meta-GGA r²SCAN and the screened hybrid HSE06 each relaxed all the atoms, at a fixed lattice. Each cell is a periodic stack of 200 to 350 atoms or so, and a charge's images are corrected for in a model of layered dielectrics. Each charge has the lowest form that a search found near that site with the charge kept at the defect. Where a level lies outside the stack's gap, one of its charges is only metastable, and may lie several eV over a form that gives its carrier to the bands. A layer's band edges are calculated apart, in the same functional on a k-mesh, and lined up by the potential at its inner atoms. They are the bulk material's, and lack a thin layer's confinement, though a monolayer's are those of the lone sheet. A crystal's have r²SCAN's shift from spin–orbit coupling, which nothing else has, and a glass's lie in the tails of its bands. Against 10 measured levels of dangling bonds at Si and SiC under SiO₂, HSE06 was 0.58 eV off on average (28% of the gap). That failed our check, as it did no better between like cases than predicting no change. On Si its +1/0 levels were on average 0.31 eV too low (28%), and its 0/−1 levels 0.13 eV too high (12%). On SiC those of a C adatom over a second-layer C, which may not be the measured centre, were 2.01 eV too high (62%). Against 46 measured levels of main-group defects in bulk crystals, placed in the middle of such stacks' channels, HSE06 gave a value for 43, and was 0.13 eV off on average (7% of the gap). That missed our marks, but beat predicting no change between like cases. Against 24 measured levels of transition metals placed likewise, HSE06 was 0.18 eV off on average (13% of the gap). That passed our check. Against 9 measured levels in insulators, which are less surely assigned, HSE06 gave a value for 7, and was 0.54 eV off on average (8% of the insulator's calculated gap), mostly too low. That missed our marks, but beat predicting no change between like cases. Against 36 measured valence offsets at insulators, HSE06 was 0.73 eV off on average (36% of their size), mostly too low. That missed our marks, but beat predicting no change between like cases. HSE06's isotropic hyperfine couplings were a median of 22% from 9 measured ones. That missed our marks, but beat predicting no change between like cases. On SiO₂ on relaxed Si₀.₂₅Ge₀.₇₅(001): The alloy's order has two planes of pure Ge and two of half Ge in turn, which a trend with depth will follow."], "members": [{"member": "8.0 Å into the Si₀.₂₅Ge₀.₇₅ from interface 1, relaxed Si₀.₂₅Ge₀.₇₅(001) under SiO₂ (at Si62, which was bonded to three Ge and one Si)", "note": "In r²SCAN charge −2 lies 0.30 eV lower, by its relaxation alone, once the defect has moved to a site nearby, which isn't counted here. In r²SCAN charge −3 lies 0.16 eV lower, by its relaxation alone, once the defect has moved to a site nearby, which isn't counted here. A cell of twice the area moves HSE06's energy of charge +1 by +0.19 eV and −2 by +0.17 eV, so the values aren't converged to better than that.", "HSE06": 4.93, "HISS": 6.26, "r²SCAN": 4.18}, {"member": "6.6 Å into the Si₀.₂₅Ge₀.₇₅ from interface 1, relaxed Si₀.₂₅Ge₀.₇₅(001) under SiO₂ (at Si66, which was bonded to three Ge and one Si)", "note": "In HSE06's charge −4 every held start rebonded, so that the defect left the site at which it was made, or spread into the glass. A level to a charge that stayed includes that rearrangement, which needn't be undone when the carrier returns. In r²SCAN charge +2 lies 0.11 eV lower, by its relaxation alone, once the defect has moved to a site nearby, which isn't counted here. In r²SCAN charge −3 lies 0.23 eV lower, by its relaxation alone, once the defect has moved to a site nearby, which isn't counted here. A cell of twice the area moves HSE06's energy of charge −2 by +0.16 eV and −3 by +0.15 eV, so the values aren't converged to better than that.", "HSE06": 4.94, "HISS": 6.27, "r²SCAN": 4.19}, {"member": "2.4 Å into the Si₀.₂₅Ge₀.₇₅ from interface 1, relaxed Si₀.₂₅Ge₀.₇₅(001) under SiO₂ (at Si96, which was bonded to two Ge and two Si)", "note": "In HSE06's charge −3 and −4 every held start rebonded, so that the defect left the site at which it was made, or spread into the glass. A level to a charge that stayed includes that rearrangement, which needn't be undone when the carrier returns. In HSE06 these atoms have left their sites in the clean stack, by up to 2.1 Å: in charge −1 and −2, Si103. The energies and levels of such a charge include that rearrangement. In HSE06's charge −3 and −4 the defect's rebonding has left Si70 short of a bond, about 6 Å away and 6.5 Å into the Si₀.₂₅Ge₀.₇₅ from interface 1, relaxed Si₀.₂₅Ge₀.₇₅(001) under SiO₂. In charge −3 an unpaired electron is centred there. In HSE06's charge −3 and −4 the defect's rebonding has left Ge71 short of a bond, about 4 Å away and 6.4 Å into the Si₀.₂₅Ge₀.₇₅ from interface 1, relaxed Si₀.₂₅Ge₀.₇₅(001) under SiO₂. A carrier on such an atom counts as staying at the defect, but the place given doesn't follow it there. A cell of twice the area moves HSE06's energy of charge −2 by -0.20 eV, so the values aren't converged to better than that.", "HSE06": 4.87, "HISS": 6.15, "r²SCAN": 4.09}, {"member": "1.0 Å into the Si₀.₂₅Ge₀.₇₅ from interface 1, relaxed Si₀.₂₅Ge₀.₇₅(001) under SiO₂ (at Si98, which was bonded to two Si, one Ge and one O)", "note": "In HSE06's charge −3 every held start rebonded, so that the defect left the site at which it was made, or spread into the glass. A level to a charge that stayed includes that rearrangement, which needn't be undone when the carrier returns. In r²SCAN charge 0 lies 0.75 eV lower, by its relaxation alone, once the defect has moved to a site nearby, which isn't counted here. In HSE06 these atoms have left their sites in the clean stack, by up to 2.1 Å: in charge +2, O183; in charge +1 and 0, Si128; in charge −1 and −2, O179. The energies and levels of such a charge include that rearrangement. In charge −2 the atoms ended in different forms in HSE06 and r²SCAN, so part of their difference is one of structure. In HSE06's charge +1 and 0 the defect's rebonding has left Si101 short of a bond, about 4 Å away and 1.2 Å into the Si₀.₂₅Ge₀.₇₅ from interface 1, relaxed Si₀.₂₅Ge₀.₇₅(001) under SiO₂. In HSE06's charge −3 the defect's rebonding has left Ge76 short of a bond, about 4 Å away and 5.0 Å into the Si₀.₂₅Ge₀.₇₅ from interface 1, relaxed Si₀.₂₅Ge₀.₇₅(001) under SiO₂. In HSE06's charge −3 the defect's rebonding has left Ge79 short of a bond, about 6 Å away and 5.0 Å into the Si₀.₂₅Ge₀.₇₅ from interface 1, relaxed Si₀.₂₅Ge₀.₇₅(001) under SiO₂. A carrier on such an atom counts as staying at the defect, but the place given doesn't follow it there. A cell of twice the area moves HSE06's energy of charge +2 by -0.17 eV and −3 by +0.15 eV, so the values aren't converged to better than that.", "HSE06": 5.58, "HISS": 6.96, "r²SCAN": 4.79}], "agreement": {"margin": 0.05, "all methods": {"on_each_member's_sign": {"agree": 4, "disagree": 0}, "on_each_pair's_order": {"agree": 5, "disagree": 0, "too_close_to_tell": 1}}, "HISS against HSE06": {"on_each_member's_sign": {"agree": 4, "disagree": 0}, "on_each_pair's_order": {"agree": 5, "disagree": 0, "too_close_to_tell": 1}, "mean_difference": 1.33, "mean_absolute_difference_as_percent_of_the_mean_size": 26.2, "mean_absolute_difference_in_changes_between_members_as_percent_of_their_mean_size": 14.0}, "r²SCAN against HSE06": {"on_each_member's_sign": {"agree": 4, "disagree": 0}, "on_each_pair's_order": {"agree": 5, "disagree": 0, "too_close_to_tell": 1}, "mean_difference": -0.768, "mean_absolute_difference_as_percent_of_the_mean_size": 15.1, "mean_absolute_difference_in_changes_between_members_as_percent_of_their_mean_size": 7.0}}}, {"quantity": "the formation energy of charge −4, in eV, with atoms exchanged with their elements and the Fermi level at the valence edge of Si₀.₂₅Ge₀.₇₅", "methods_and_checks": ["Plane-wave PAW DFT, with waves that fade out about a cutoff of 510 eV and end at 561, the one k-point (¼, ¼, ¼) and 0.01 eV of Gaussian smearing. The meta-GGA r²SCAN and the screened hybrid HSE06 each relaxed all the atoms, at a fixed lattice. Each cell is a periodic stack of 200 to 350 atoms or so, and a charge's images are corrected for in a model of layered dielectrics. Each charge has the lowest form that a search found near that site with the charge kept at the defect. Where a level lies outside the stack's gap, one of its charges is only metastable, and may lie several eV over a form that gives its carrier to the bands. A layer's band edges are calculated apart, in the same functional on a k-mesh, and lined up by the potential at its inner atoms. They are the bulk material's, and lack a thin layer's confinement, though a monolayer's are those of the lone sheet. A crystal's have r²SCAN's shift from spin–orbit coupling, which nothing else has, and a glass's lie in the tails of its bands. Against 10 measured levels of dangling bonds at Si and SiC under SiO₂, HSE06 was 0.58 eV off on average (28% of the gap). That failed our check, as it did no better between like cases than predicting no change. On Si its +1/0 levels were on average 0.31 eV too low (28%), and its 0/−1 levels 0.13 eV too high (12%). On SiC those of a C adatom over a second-layer C, which may not be the measured centre, were 2.01 eV too high (62%). Against 46 measured levels of main-group defects in bulk crystals, placed in the middle of such stacks' channels, HSE06 gave a value for 43, and was 0.13 eV off on average (7% of the gap). That missed our marks, but beat predicting no change between like cases. Against 24 measured levels of transition metals placed likewise, HSE06 was 0.18 eV off on average (13% of the gap). That passed our check. Against 9 measured levels in insulators, which are less surely assigned, HSE06 gave a value for 7, and was 0.54 eV off on average (8% of the insulator's calculated gap), mostly too low. That missed our marks, but beat predicting no change between like cases. Against 36 measured valence offsets at insulators, HSE06 was 0.73 eV off on average (36% of their size), mostly too low. That missed our marks, but beat predicting no change between like cases. HSE06's isotropic hyperfine couplings were a median of 22% from 9 measured ones. That missed our marks, but beat predicting no change between like cases. On SiO₂ on relaxed Si₀.₂₅Ge₀.₇₅(001): The alloy's order has two planes of pure Ge and two of half Ge in turn, which a trend with depth will follow."], "members": [{"member": "8.0 Å into the Si₀.₂₅Ge₀.₇₅ from interface 1, relaxed Si₀.₂₅Ge₀.₇₅(001) under SiO₂ (at Si62, which was bonded to three Ge and one Si)", "note": "In r²SCAN charge −2 lies 0.30 eV lower, by its relaxation alone, once the defect has moved to a site nearby, which isn't counted here. In r²SCAN charge −3 lies 0.16 eV lower, by its relaxation alone, once the defect has moved to a site nearby, which isn't counted here. A cell of twice the area moves HSE06's energy of charge +1 by +0.19 eV and −2 by +0.17 eV, so the values aren't converged to better than that.", "HSE06": 6.03, "HISS": 7.65}, {"member": "6.6 Å into the Si₀.₂₅Ge₀.₇₅ from interface 1, relaxed Si₀.₂₅Ge₀.₇₅(001) under SiO₂ (at Si66, which was bonded to three Ge and one Si)", "note": "In HSE06's charge −4 every held start rebonded, so that the defect left the site at which it was made, or spread into the glass. A level to a charge that stayed includes that rearrangement, which needn't be undone when the carrier returns. In r²SCAN charge +2 lies 0.11 eV lower, by its relaxation alone, once the defect has moved to a site nearby, which isn't counted here. In r²SCAN charge −3 lies 0.23 eV lower, by its relaxation alone, once the defect has moved to a site nearby, which isn't counted here. A cell of twice the area moves HSE06's energy of charge −2 by +0.16 eV and −3 by +0.15 eV, so the values aren't converged to better than that.", "HSE06": 5.86, "HISS": 7.45}, {"member": "2.4 Å into the Si₀.₂₅Ge₀.₇₅ from interface 1, relaxed Si₀.₂₅Ge₀.₇₅(001) under SiO₂ (at Si96, which was bonded to two Ge and two Si)", "note": "In HSE06's charge −3 and −4 every held start rebonded, so that the defect left the site at which it was made, or spread into the glass. A level to a charge that stayed includes that rearrangement, which needn't be undone when the carrier returns. In HSE06 these atoms have left their sites in the clean stack, by up to 2.1 Å: in charge −1 and −2, Si103. The energies and levels of such a charge include that rearrangement. In HSE06's charge −3 and −4 the defect's rebonding has left Si70 short of a bond, about 6 Å away and 6.5 Å into the Si₀.₂₅Ge₀.₇₅ from interface 1, relaxed Si₀.₂₅Ge₀.₇₅(001) under SiO₂. In charge −3 an unpaired electron is centred there. In HSE06's charge −3 and −4 the defect's rebonding has left Ge71 short of a bond, about 4 Å away and 6.4 Å into the Si₀.₂₅Ge₀.₇₅ from interface 1, relaxed Si₀.₂₅Ge₀.₇₅(001) under SiO₂. A carrier on such an atom counts as staying at the defect, but the place given doesn't follow it there. A cell of twice the area moves HSE06's energy of charge −2 by -0.20 eV, so the values aren't converged to better than that.", "HSE06": 6.08, "HISS": 7.7, "r²SCAN": 5.05}], "agreement": {"margin": 0.05, "all methods": {"on_each_member's_sign": {"agree": 3, "disagree": 0}, "on_each_pair's_order": {"agree": 2, "disagree": 0, "too_close_to_tell": 1}}, "HISS against HSE06": {"on_each_member's_sign": {"agree": 3, "disagree": 0}, "on_each_pair's_order": {"agree": 2, "disagree": 0, "too_close_to_tell": 1}, "mean_difference": 1.61, "mean_absolute_difference_as_percent_of_the_mean_size": 26.9, "mean_absolute_difference_in_changes_between_members_as_percent_of_their_mean_size": 13.6}}}]}